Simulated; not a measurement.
{"formula": "Sc5Ge4", "space_group": "Pnma", "property": "lattice thermal conductivity", "of": {"temperature_K": 300}, "method": {"name": "the phonons' Boltzmann equation with three-phonon, four-phonon and isotope scattering but none by electrons, and wave-like tunnelling between branches, on forces from r²SCAN", "program": "The DFT code, phono3py 4.13 and FourPhonon 1.3, with our own scripts for the force constants", "known_error": "In our test on six metals, against the lattice's part in published calculations that have the electrons' scattering, three came within 15% and three were about 2 to 4 times too high, and four carbides and nitrides that we checked for their high values were 4 to 9 times too high."}, "notes": ["The conductivity is a mean over directions, for the perfect lattice as it is at 0 K, whether or not that survives to this temperature.", "The force constants were fitted to the forces in 40 randomly displaced supercells, without the long-range forces of Born charges, which need a gap.", "In r²SCAN the crystal has no gap, or one of under 0.1 eV. Heat that electrons carry, which is most of a good metal's, is left out, and so is their scattering of phonons. In our test, InAs, InSb and black phosphorus, whose calculated gaps are under 0.1 eV, came within 13% of their measured conductivities. Cu, TiC and θ-TaN came within 15% of the lattice's part in published calculations that have that scattering, but W was 4 times as high. Al was about 2 to 3.5 times as high as published even without it. TiN, HfN, TaC and NbC, which were checked for their high values, were 4 to 9 times as high as published lattice parts.", "The strongest bonds set the cubic forces' share, which says little of a loosely held atom.", "The carriers' medians are weighted by the heat that each mode carries, and that of the free path needn't be the product of the other two. These medians follow whichever modes still carry the heat, so more scattering can raise them.", "Branches are counted from the lowest at each wavevector.", "The phonons' mesh has 147 wavevectors, and a listed mode's share of the heat is that of all its equivalent wavevectors together. The modes nearest Γ also stand for the longer waves that the mesh misses, so their shares, and those of the lowest frequencies, depend on the mesh.", "Tunnelling between branches is in the conductivity, and is left out of the shares of the heat and of the medians.", "The grains' walls are taken to scatter every phonon. The values by axis within one grain have the bulk crystal's tunnelling.", "An element's sites are numbered in the order in which the structure lists them.", "The heat capacity and the diffusivity too are the vibrations' alone.", "The supercells' electrons are smeared by 0.2 eV, which weakens any anomaly that comes from the Fermi surface.", "Wavevectors q are in the reciprocal axes of the conventional cell."], "values": {"conductivity_W_per_m_K": 2.5, "conductivity_by_axis_W_per_m_K": {"a": 2.5, "b": 2.6, "c": 2.5}, "isotopically_pure_conductivity_W_per_m_K": 2.6, "conductivity_in_100_nm_grains_W_per_m_K": 2.0, "conductivity_by_axis_within_one_100_nm_grain_W_per_m_K": {"a": 2.1, "b": 2.0, "c": 2.0}, "frequency_below_which_heat_is_carried_in_100_nm_grains_cm-1": {"50%": 64, "90%": 150}, "percent_of_heat_by_the_lowest_three_branches_in_100_nm_grains": 43, "lattice_thermal_diffusivity_mm2_per_s": 1.3, "isochoric_heat_capacity_MJ_per_m3_K": 1.96, "heat_carriers": {"median_free_path_nm": 21, "median_speed_km_per_s": 2.8, "median_lifetime_ps": 6.5, "percent_of_heat_capacity_that_carries_half_the_heat": 1.1}, "frequency_below_which_heat_is_carried_cm-1": {"50%": 61, "90%": 138}, "percent_of_heat_by_frequency_cm-1": {"0 to 40": 22, "40 to 60": 26, "60 to 80": 23, "80 to 100": 8, "100 to 120": 6, "120 to 140": 5, "140 to 160": 3, "160 to 180": 2, "over 180": 4}, "percent_of_heat_by_branch": {"1": 16, "2": 16, "3": 14, "4": 16, "5": 11, "6": 2, "7 to 108": 26}, "modes_that_carry_the_most_heat": [{"branch": 4, "at": "q = (0, 1/3, 0)", "equivalent_wavevectors": 2, "frequency_cm-1": 48, "speed_km_per_s": 5.8, "lifetime_ps": 18, "percent_of_heat": 4.7}, {"branch": 5, "at": "q = (0, 1/3, 1/7)", "equivalent_wavevectors": 4, "frequency_cm-1": 61, "speed_km_per_s": 5.4, "lifetime_ps": 12, "percent_of_heat": 4.3}, {"branch": 5, "at": "q = (1/7, 1/3, 1/7)", "equivalent_wavevectors": 8, "frequency_cm-1": 63, "speed_km_per_s": 4.3, "lifetime_ps": 7.4, "percent_of_heat": 2.9}, {"branch": 1, "at": "q = (1/7, 1/3, 1/7)", "equivalent_wavevectors": 8, "frequency_cm-1": 37, "speed_km_per_s": 3.4, "lifetime_ps": 9.2, "percent_of_heat": 2.2}, {"branch": 2, "at": "q = (0, 0, 1/7)", "equivalent_wavevectors": 2, "frequency_cm-1": 24, "speed_km_per_s": 3.6, "lifetime_ps": 26, "percent_of_heat": 1.9}, {"branch": 2, "at": "q = (1/7, 1/3, 1/7)", "equivalent_wavevectors": 8, "frequency_cm-1": 40, "speed_km_per_s": 3.0, "lifetime_ps": 9.8, "percent_of_heat": 1.9}, {"branch": 3, "at": "q = (0, 1/3, 0)", "equivalent_wavevectors": 2, "frequency_cm-1": 30, "speed_km_per_s": 3.5, "lifetime_ps": 19, "percent_of_heat": 1.9}, {"branch": 2, "at": "q = (1/7, 0, 1/7)", "equivalent_wavevectors": 4, "frequency_cm-1": 30, "speed_km_per_s": 3.3, "lifetime_ps": 16, "percent_of_heat": 1.9}], "heat_capacity_weighted_anharmonic_linewidth_percent_of_frequency": 0.97, "cubic_forces_at_classical_thermal_displacements_percent_of_harmonic": 17, "four_phonon_percent_of_heat_carrying_phonons_scattering": 6, "tunnelling_percent_of_conductivity": 13}, "structure": {"cell": {"a": 7.162, "b": 13.773, "c": 7.228}, "sites": [["Sc", "4c", 0.2128, 0.25, 0.0025], ["Sc", "8d", 0.0332, 0.1009, 0.6762], ["Sc", "8d", 0.1204, 0.6191, 0.8384], ["Ge", "4c", 0.08, 0.25, 0.3801], ["Ge", "4c", 0.3406, 0.25, 0.6412], ["Ge", "8d", 0.2199, 0.0434, 0.0312]], "relaxed_in": "r²SCAN", "starting_structure": "a calculated one from the Materials Project"}, "ground_state": {"method": "r²SCAN", "program": "dft", "energy_above_hull_meV_per_atom": 0, "magnetic_order": "none"}, "notes_on_the_results": {"notes": ["The conductivity would be 6% higher without four-phonon scattering, and unchanged in the relaxation-time approximation.", "Our own correction for the longest sound waves, which phono3py's mesh samples poorly, gives 12% of the conductivity.", "Tunnelling isn't calculated again for the mean values without four-phonon scattering, with one isotope of each element and in grains, but is held at 0.33 W/(m K).", "By the fitted force constants, the lowest optical mode at Γ is 34 cm⁻¹, moving the atoms mostly along a, with 52% of its kinetic energy on Ge (25% on Ge3 and 14% on Ge1) and 48% on Sc (25% on Sc2 and 16% on Sc3); and the lowest mode of the waves that double the cell, at q = (0, 1/2, 0), is 23 cm⁻¹, moving the atoms mostly along a, with 55% of its kinetic energy on Ge (27% on Ge3 and 14% on Ge1) and 45% on Sc (21% on Sc2 and 17% on Sc3). Under 40 cm⁻¹ the fit can be off by tens of cm⁻¹, and can hide a weak instability.", "A separate calculation of its harmonic spectrum, by frozen waves, found no imaginary mode at its own wavevectors."]}, "run_times": {"this_property": ["Drawing of randomly displaced supercells: 2 s on 4 vCPUs (AMD EPYC).", "r²SCAN single point, 44 runs: from 94 s (108 atoms, 12 k-points) to 8.8 min (180 atoms, 15 k-points) on 16 vCPUs (AMD EPYC), summing to 2.7 h.", "phono3py and FourPhonon, phonon Boltzmann transport with three-phonon scattering and randomly sampled four-phonon processes, after a fit of force constants to given forces (36 atoms, 147 three-phonon q-points): 10 min on 16 vCPUs (AMD EPYC).", "Together these used 47 vCPU-hours."]}}